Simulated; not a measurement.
{"formula": "NiV3(PO4)4", "space_group": "Pm", "property": "refractive index and optical absorption", "method": {"name": "r²SCAN+U by independent particles, moved to HSE06's gap, without excitons, local fields, phonons or spin–orbit coupling", "program": "dft", "known_error": "We have no test on magnets, and in our tests on 54 other crystals with direct gaps over 1.2 eV, it missed the refractive index measured below the gap by 3% on average."}, "notes": ["HSE06 can hold up moments and open a false gap in a compound that is really a metal, as many with one d electron or a mixed valence are.", "The onsets share the error of HSE06's gap. In our tests on 44 magnetic insulators of 3d metals, HSE06 missed the measured gap, mostly an edge of absorption, by 0.7 eV on average, and was usually too wide.", "Coordinates of k are in the reciprocal axes of the conventional cell.", "The remaining notes are on the crystal's structure and ground state.", "In our tests on oxides, the gap in r²SCAN with a U missed measured ones by 0.5 eV on average, and was about as often too wide as too narrow.", "r²SCAN+U can choose the wrong magnetic order, or give one to a crystal that really has none."], "caution": "Some of these results are doubtful; see the notes after them.", "structure": {"cell": {"a": 4.795, "b": 5.737, "c": 9.833, "beta": 90.39}, "sites": [["Ni", "1a", 0.0184, 0, 0], ["V", "1a", 0.4325, 0, 0.5057], ["V", "1b", 0.5211, 0.5, 0.0506], ["V", "1b", 0.9304, 0.5, 0.5419], ["P", "1a", 0.5409, 0, 0.1831], ["P", "1a", 0.8629, 0, 0.6831], ["P", "1b", 0.0823, 0.5, 0.8709], ["P", "1b", 0.3596, 0.5, 0.3646], ["O", "1a", 0.1712, 0, 0.6515], ["O", "1a", 0.2312, 0, 0.1672], ["O", "1a", 0.6269, 0, 0.3312], ["O", "1a", 0.8024, 0, 0.8317], ["O", "1b", 0.1187, 0.5, 0.7185], ["O", "1b", 0.294, 0.5, 0.2125], ["O", "1b", 0.6698, 0.5, 0.3906], ["O", "1b", 0.7708, 0.5, 0.9013], ["O", "2c", 0.2402, 0.2968, 0.9439], ["O", "2c", 0.2115, 0.2928, 0.4384], ["O", "2c", 0.684, 0.2126, 0.1066], ["O", "2c", 0.713, 0.2073, 0.6058]], "relaxed_in": "r²SCAN+U (U = 2.4 eV on Ni and 1 eV on V)", "starting_structure": "a calculated one from the Materials Project"}, "values": {"refractive_index_at_long_wavelengths": 2.0, "electronic_permittivity": 4.01, "refractive_index_at_589_nm": 1.43, "refractive_index_at_589_nm_by_polarisation": {"at 9° from c": 0.74, "nearly perpendicular to the bc plane": 1.73, "along b": 1.8}, "birefringence_at_long_wavelengths": 0.237, "birefringence_at_589_nm": 1.055, "abbe_number": null, "onset_of_direct_absorption_at_1_per_μm_eV": 1.58, "onset_above_band_gap_eV": 0.16, "onset_of_direct_absorption_at_10_per_μm_eV": 1.74, "direct_absorption_at_589_nm_per_μm": 7.6, "efficiency_of_an_ideal_solar_cell_0.5_μm_thick_by_direct_absorption_percent": 24.9}, "ground_state": {"method": "r²SCAN+U", "program": "dft", "energy_above_hull_meV_per_atom": 46, "magnetic_order": "ferromagnetic"}, "notes_on_the_results": {"notes": ["Every transition is moved up by 1.26 eV, which makes the least direct gap 1.58 eV, as in HSE06. The band gap in HSE06 is 1.41 eV, and without phonons nothing is absorbed between the two.", "The transition across r²SCAN+U's least direct gap, at the zone-boundary point k = (0, 0.5, 0.5), is weak: its Kane energy 2|p|²/m is 0.02 eV, as a mean over polarisations. No transition at that point up to 3.0 eV higher has a mean Kane energy of 1 eV.", "Some polarisation reaches 1 per μm at 1.58 eV, and at 1.79 eV all of them do, a spread of 0.21 eV. The first polarisation lies along b and the last nearly perpendicular to the bc plane, 90° apart.", "Up to 9 eV, the mean ε₂, smoothed by 0.1 eV, has peaks of 3.4 at 1.8 eV, 1.0 at 3.6 eV and 2.5 at 7.5 eV.", "Light of 589 nm lies above the direct gap, so the index there is the real part of a complex one, which we haven't tested and which can change fast with the wavelength. The mean index doesn't rise from 656 nm to 486, where it is 2.04 and 1.81, so it has no Abbe number.", "The mean indices, the absorption, its onsets and the efficiency are from n and k averaged over the three principal polarisations, whose permittivities are the eigenvalues of the complex tensor. The electronic permittivity is the mean of those eigenvalues in the static limit, and so needn't be the mean index squared. At 589 nm the three polarisations have indices of 0.75, 1.73 and 1.80, and coefficients 4πk/λ of 15, 2.5 and 4.8 per μm. The onsets that are given for single polarisations are for linear ones, which needn't be these. Where the polarisations differ much, a real film or powder can be far from their mean, depending on its grains' size and orientation. Strong transitions at lower photon energies push at least one polarisation's ε₁ near or below zero there. Local fields and those transitions' lifetimes would move and weaken that resonance, so the values at this wavelength are only rough.", "Sunlight (AM1.5G) offers 32.3 mA/cm² above the band gap of 1.41 eV, of which a film 500 nm thick on a mirror, with no reflection at its front, absorbs 24.3 by direct transitions. With only the radiative loss of a perfect absorber with that gap, a film's efficiency would be 24.9%. That is as uncertain as the absorption near the edge.", "The shift exceeds the gap that it corrects, so the strength of the absorption near the edge is uncertain. Where that absorption is strong, the index is uncertain too, even at long wavelengths. In a magnet one shift for all transitions is crude, and those within an ion's own shell, which colour many such crystals, are missing."]}, "run_times": {"this_property": ["HSE06 single point with band energies (24 atoms, 30 k-points, bands at 6 k-points, spin-polarised): 2.0 min on 16 vCPUs (AMD EPYC).", "r²SCAN+U single point with independent-particle optics (24 atoms, 168 k-points, 84-point k-mesh for the optics, 173 bands, k·p interpolation between the k-points, spin-polarised): 86 s on 16 vCPUs (AMD EPYC).", "r²SCAN+U single point with independent-particle optics (24 atoms, 168 k-points, 1 k-point for the optics, 48 empty bands, spin-polarised): 2.1 min on 16 vCPUs (AMD EPYC).", "Together these used 89 vCPU-minutes."]}}